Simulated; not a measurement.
{"formula": "LaSnSb2", "space_group": "P4/nmm", "property": "electric field gradients and quadrupole couplings", "method": {"name": "r²SCAN+rVV10", "program": "dft", "known_error": "In our tests on 74 crystals, 83 quadrupole couplings of various elements lay typically 10% from the measured ones, and within 25% four times in five, though small ones can be far off."}, "notes": ["The gradients are for atoms at rest. Vzz is the tensor's principal value of largest size. A coupling is the size of eQVzz/h, for the isotope's tabulated quadrupole moment Q (Stone, IAEA, INDC(NDS)-0833, 2021). A site's number counts its element's sites in the structure's order.", "Spin–orbit coupling is left out, which can move the gradients at and beside Sn and Sb. In our tests it moved some heavy elements' by next to nothing, and Bi's in Bi₂Se₃ by over half."], "caution": "Some of these results are doubtful; see the notes after them.", "values": {"sites": {"La": {"Vzz_1e21_V_per_m2": 8.69, "asymmetry": 0.0, "isotope": "139La", "quadrupole_coupling_size_MHz": 43.3, "highest_NQR_line_MHz": 9.28}, "Sn": {"Vzz_1e21_V_per_m2": 7.78, "asymmetry": 0.0}, "Sb1": {"Vzz_1e21_V_per_m2": -34.6, "asymmetry": 0.0, "Vzz_axis": "along c", "isotope": "121Sb", "quadrupole_coupling_size_MHz": 454, "highest_NQR_line_MHz": 136}, "Sb2": {"Vzz_1e21_V_per_m2": 31.5, "asymmetry": 0.0, "Vzz_axis": "along c", "isotope": "121Sb", "quadrupole_coupling_size_MHz": 414, "highest_NQR_line_MHz": 124}}}, "structure": {"origin_choice": 2, "cell": {"a": 4.442, "c": 11.901}, "sites": [["La", "2c", 0.25, 0.25, 0.2826], ["Sn", "2a", 0.75, 0.25, 0], ["Sb", "2b", 0.75, 0.25, 0.5], ["Sb", "2c", 0.25, 0.25, 0.7801]], "relaxed_in": "r²SCAN+rVV10", "starting_structure": "a calculated one from the Alexandria database"}, "ground_state": {"method": "r²SCAN+rVV10", "program": "dft", "energy_above_hull_meV_per_atom": 115, "magnetic_order": "none"}, "notes_on_the_results": {"notes": ["By Löwdin's projections, Sb1's p orbital along the axis of Vzz holds 1.33 electrons, and the two across it 0.99 each on average; Sb2's p orbital along the axis of Vzz holds 1.02 electrons, and the two across it 1.25 each on average. These counts move charge from anions to cations, so they compare only between sites with like neighbours, and to about 0.03 electron. In our tests such counts followed large changes of a gradient, but not always those of about 10%.", "At La and Sn, a coarser mesh of k-points may change the gradient by up to a quarter, or by 0.04 × 10²¹ V/m² where it is small."]}, "run_times": {"this_property": ["r²SCAN+rVV10 single point with electric field gradients, 2 runs (8 atoms): 14 s (784 k-points) and 19 s (1,690 k-points) on 16 vCPUs (Intel Xeon).", "r²SCAN+rVV10 single point (8 atoms, 384 k-points): 37 s on 4 vCPUs (Intel Xeon).", "Together these used 11 vCPU-minutes."]}}